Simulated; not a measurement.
{"formula": "CaY2S4", "space_group": "Pnma", "property": "point defect", "of": {"defect": "Ca vacancy"}, "method": {"name": "HSE06 supercell at one k-point, with the atoms held where r²SCAN left them after a search in PBEsol, and corrected for its size", "program": "VASP 6.6.1, with our DFT code for the band gap and the permittivities, and pydefect 0.10.1 for the correction", "known_error": "This sort of defect wasn't checked systematically, but donors' levels deeper than 0.1 eV were 0.3 eV from measured ones on average, and anion vacancies' 0.5 eV; it binds localised holes less deeply than our study in r²SCAN, by up to 2 eV in the widest gaps."}, "notes": ["Charges from +2 to −2 were calculated, in a supercell of 84 atoms whose images lie 11.7 Å apart. There, at one mean-value k-point, away from Γ, VASP relaxed 34 defect structures with PBEsol, and then, with r²SCAN, the best at each charge that the defect held. A relaxation stops, often at its first step in the second functional, once it is predicted to gain under 4 meV more in the first or 8 meV in the second, and that gain is counted. One that runs out of steps may have up to 50 meV left. The size correction (after Kumagai and Oba) uses a static permittivity of 14.3 to 15.5 by axis.", "At a charge of 0 or above, the vacancy's holes can bond the anions around it in many ways. So further starting structures brought those anions together, or moved one towards the empty site. The most promising new structures, if any, were also relaxed in r²SCAN, and count where it finds them clearly lower. A still lower one isn't ruled out.", "Only the nearest neighbours are listed, so longer bonds may be left out.", "The remaining notes are on the crystal's structure and ground state.", "The gap in r²SCAN is typically 20 to 30% too narrow, by our tests."], "caution": "Some of these results are doubtful; see the notes after them.", "structure": {"cell": {"a": 12.997, "b": 3.898, "c": 13.133}, "sites": [["Ca", "4c", 0.1298, 0.25, 0.0819], ["Y", "4c", 0.3541, 0.25, 0.2967], ["Y", "4c", 0.3917, 0.25, 0.9168], ["S", "4c", 0.0288, 0.25, 0.8824], ["S", "4c", 0.2442, 0.25, 0.4744], ["S", "4c", 0.2821, 0.25, 0.737], ["S", "4c", 0.4672, 0.25, 0.1173]], "relaxed_in": "r²SCAN", "starting_structure": "a calculated one from the Materials Project"}, "values": {"host_band_gap_eV": 2.47, "stable_charges": [2, 0, -2], "further_charges_may_be_stable": true, "transition_levels": [{"charges": "+2/0", "above_valence_band_eV": 0.64, "below_conduction_band_eV": 1.82}, {"charges": "0/-2", "above_valence_band_eV": 0.66, "below_conduction_band_eV": 1.81}]}, "ground_state": {"method": "r²SCAN", "program": "our DFT code", "energy_above_hull_meV_per_atom": 0, "magnetic_order": "none"}, "notes_on_the_results": {"notes": ["VASP then ran HSE06 on five of the defect's structures and on the perfect cell, with the atoms held. Those are the states that were stable in r²SCAN or might become so, and the hybrid hasn't tested any other charge. The valence-band top is the perfect cell's highest level, moved by r²SCAN's step from its k-point to the true top, and the gap of 2.5 eV is HSE06's by our DFT code.", "As the Fermi level rises through the gap, the defect's charge goes from +2 to 0, then −2. (+2/0) lies 0.64 eV above the valence-band top and 1.82 eV below the conduction-band bottom. It takes more than one electron at once (negative U), and there the charge +1 lies 0.47 eV higher. (0/−2) lies 0.66 eV above the valence-band top and 1.81 eV below the conduction-band bottom. It takes more than one electron at once (negative U), and there the charge −1 lies 0.16 eV higher.", "Counting from the valence-band top, the study from r²SCAN's energies, in the same gap, has (+2/−1) at 0.53 eV; (−1/−2) at 0.79 eV. That study's energy at a charge of −1 isn't plain r²SCAN's, whose self-interaction tends to spread a carrier. The trapped hole's energy is taken from its orbital, as calculated in the same structure without that carrier.", "At a charge of −2, its 7 nearest S (at first 2.88 to 3.04 Å away) move about 0.1 Å outwards. At a charge of 0, one S atom nearby moves 1.1 Å towards the site, and then has 1 S at 2.12 Å, while one other S atom moves 0.6 Å. At a charge of +2, one S atom nearby moves 2.4 Å, into the empty site, and then has 2 S at 2.08 to 2.12 Å.", "With self-interaction taken out, the study in r²SCAN traps a hole 0.79 eV from the valence-band top, at a charge of −1. Methods can differ by half an eV or more on such a carrier, even on one structure.", "The study in r²SCAN has these doubts, which the hybrid hasn't tested. With the Fermi level at the valence-band top, Y on Ca's site and a distant vacancy of Y together cost 0.7 eV less, so there this vacancy may turn into such a pair.", "HSE06 often makes so wide a gap too narrow, by a few tenths of an eV or, in the widest, by over 2 eV, so levels may lie further from one edge or both than is given, and one just inside the true gap may be missed.", "The remaining notes are on the crystal's structure and ground state.", "Learned potentials relaxed some other structures of this formula and put them higher, and DFT didn't calculate them, so one may still be lower."]}, "run_times": {"this_property": ["Our DFT code, r²SCAN single point (28 atoms, 20 k-points): 20 s on 4 vCPUs (AMD EPYC).", "Our DFT code, HSE06 single point (28 atoms, 24 k-points): 3.9 min on 32 vCPUs (AMD EPYC).", "Our DFT code, r²SCAN single point with band energies (28 atoms, 32 k-points, bands at 4 k-points): 10 s on 16 vCPUs (AMD EPYC).", "Our DFT code, r²SCAN DFPT Γ-point phonons, permittivity and Born charges with their ground state (28 atoms, 24 k-points, further k-points of its own for the field's response): 3.6 min on 16 vCPUs (AMD EPYC).", "pydefect, finite-size charge corrections, 34 runs: 2 to 6 s each on 4 vCPUs, summing to 95 s.", "Its runs, timed or not, include those on the perfect crystal, and the semilocal search for the defect's structures."]}}